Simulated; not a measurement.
{"step": "SiF3CH3* → SiF2CH3* + F*", "face": "Mo(110)", "about": "Part of a network of reactions for the thermal atomic layer deposition of Mo on itself. The slab was cut from the crystal at rev-vdW-DF2's lattice (a = 3.149 Å), and is 6.7 Å thick, with its lowest 50% of atoms held. In rev-vdW-DF2's tests of this slab with Cl, CO and an adatom, a finer k-mesh than the energies' moved an energy of adsorption by up to 0.03 eV (1.5%), a wider cell (where the site was the same) by 0.02 eV (0.8%), and more held layers by 0.02 eV (0.9%), where the percentages are of those energies' mean size. ", "method": "Plane-wave PAW DFT in our DFT code. rev-vdW-DF2 made the structures and vibrations, from starts that learned potentials proposed, and r²SCAN+rVV10, optB88-vdW and RPBE are single points on those structures. optB88-vdW is close kin to rev-vdW-DF2, so their agreement shows little, and RPBE has no dispersion, so it binds large fragments too weakly. A star marks what is adsorbed. Each fragment is alone in its cell on a clean face, where a film that grows is crowded and rough. Energies are electronic, with no zero-point energy unless they say so. The slab is Mo64, with its lowest 32 atoms held, in a cell of 1.12 nm² by 25 Å, with a dipole correction. Its k-mesh is 2×2 shifted for structures and 3×3 for energies, which are extrapolated from a Gaussian smearing of 0.2 eV. Each energy had a search for lower electronic states. rev-vdW-DF2's also tested for a magnet, and the other methods have spin only where it found one. Wavenumbers are with the slab held still, so by the reduced mass the stretch of a bond to one of its atoms is too low, by up to about half where that atom is much the lighter. Reactants and products are each at their lowest found, and apart, from runs that aren't among those timed here. For a metal complex that any cycle doses, a whole silane, H2, O2, O3 and N2O, that is only among the forms in which it lands from the gas. Free molecules and solids were relaxed in rev-vdW-DF2 too, in cells and meshes of their own, and each method has one cutoff for them and the slab. Atoms count as bonded within 1.22 times the sum of their covalent radii plus 0.1 Å, and hollows of different stacking aren't told apart.", "search": "The learned potential PET-MAD began 18 scans and 40 guesses with the bonds half made, and refined the lowest, which it also tried at 24 other places. Another learned potential climbed from 32 copies of the lowest tops. DFT tried 3 of the lowest paths, and a lower one may exist. Moves between sites and conformers are taken to be faster than the step. One calculator jumped between all these structures, which is the likely cause of any warning on its trajectory's energy.", "known_errors": ["Against 15 barriers of small molecules on Ru, Rh, Ir and NiAl, derived from measurements (three are those of functionals that match molecular beams, one of them RPBE), the mean absolute error was 0.41 eV (46% of the mean size) in rev-vdW-DF2, 0.50 (55%) in r²SCAN+rVV10, 0.35 (39%) in optB88-vdW and 0.16 (18%) in RPBE. On average rev-vdW-DF2 put the 7 from the gas 0.56 eV (77%) too low, the 5 splittings on the surface 0.29 eV (31%) too low and the 3 recombinations 0.28 eV (22%) too high. In rev-vdW-DF2, 29 differences between them of over 0.2 eV (0.87 on average) were 58% off, and 86% had the right sign. So rev-vdW-DF2 missed our pass mark (0.2 eV and 25%, with differences under 50% off and 85% right in sign). RPBE met it. Trends between faces are barely tested. No measured case had a halogen, a precursor or a large ligand, or was on Mo or a silicide.", "A random 162 steps were searched again on PET-MAD alone, about three times as hard and from another seed. In rev-vdW-DF2 its top was over 0.1 eV lower (about 14% of a typical barrier) in 24, and that much higher in 11. Only 10 of the lower ones were converged saddles that lead to the products, and those were at most 0.5 eV lower.", "As a test of the program alone, VASP made r²SCAN+rVV10 single points on the same structures for 1099 steps of smaller fragments without spin. Its barriers differed from our DFT code's by a mean 0.004 eV (0.6% of their mean size), and by at most 0.03."], "outcome": "The top is a saddle that was converged on DFT's forces, with a negative curvature along its mode. DFT relaxations from its two sides gave the structures before and after it. Those could stop at 0.05 eV/Å, so either may be a shelf and no true minimum. It's the highest point of a path of several stages, not all of which DFT followed. The reactants are still whole on both sides of this saddle, so it only changes how they're bound. A further search went on from there towards the products, and its top lies 0.25 eV lower in rev-vdW-DF2.", "top_above_the_reactants_eV": {"rev-vdW-DF2": 0.31, "r²SCAN+rVV10": 0.23, "optB88-vdW": 0.38, "RPBE": 0.71, "range": "0.48 eV, 118% of their mean size (0.15 eV without RPBE)"}, "top_above_the_free_molecule_eV": {"rev-vdW-DF2": -0.01, "r²SCAN+rVV10": -0.23, "optB88-vdW": -0.02, "RPBE": 0.93, "range": "1.16 eV, 390% of their mean size (0.22 eV without RPBE)", "signs": "differ, but only by RPBE's"}, "reaction_energy_eV": {"rev-vdW-DF2": -0.69, "r²SCAN+rVV10": -0.8, "optB88-vdW": -0.65, "RPBE": -0.32, "range": "0.48 eV, 78% of their mean size (0.15 eV without RPBE)", "signs": "agree"}, "rates": {"about": "By transition-state theory, at kT/h over the highest in free energy of the top and the two sides, with no tunnelling, diffusion or count of equivalent paths. Where two fragments meet, a constant is per site, and is to be multiplied by both coverages. The adsorbate's atoms vibrate harmonically on a rigid slab, with imaginary modes and those under 50 cm⁻¹ raised to that, which understates the entropy of what is loosely bound.", "°C": [200, 300, 400], "forward": {"rev-vdW-DF2_zero_point_change_to_the_top_eV": -0.04, "rev-vdW-DF2_prefactor_over_the_top_at_300_°C_per_s": "1.0e+11", "log10_rate_constant_per_s": {"rev-vdW-DF2": [8.2, 8.7, 9.0], "r²SCAN+rVV10": [9.0, 9.4, 9.6], "optB88-vdW": [7.4, 8.0, 8.5], "RPBE": [3.9, 5.2, 6.0], "range": [5.1, 4.2, 3.6], "range_without_RPBE": [1.6, 1.4, 1.1]}}, "backward": {"rev-vdW-DF2_zero_point_change_to_the_top_eV": 0.01, "rev-vdW-DF2_prefactor_over_the_top_at_300_°C_per_s": "1.3e+12", "log10_rate_constant_per_s": {"rev-vdW-DF2": [1.5, 3.3, 4.6], "r²SCAN+rVV10": [1.1, 3.0, 4.3], "optB88-vdW": [1.0, 2.9, 4.3], "RPBE": [1.2, 3.1, 4.4], "range": [0.5, 0.4, 0.3], "range_without_RPBE": [0.5, 0.4, 0.3]}}, "from_the_gas": {"about": "Of an ideal gas that is trapped at every collision, and then either leaves or takes this step, on 15 sites a nm².", "collisions_per_site_and_s_at_10_Pa": [8100.0, 7300.0, 6800.0], "log10_chance_per_collision": {"rev-vdW-DF2": [-4.3, -4.2, -4.1], "r²SCAN+rVV10": [-2.0, -2.3, -2.5], "optB88-vdW": [-4.2, -4.1, -4.0], "RPBE": [-14.4, -12.5, -11.2], "range": [12.4, 10.2, 8.7], "range_without_RPBE": [2.3, 1.9, 1.6]}}}, "in_rev-vdW-DF2": {"apart": {"SiF3CH3*": "no bond to the slab", "SiF2CH3*": "Si to 3 Mo; F to 1 Mo (×2)", "F*": "F to 3 Mo"}, "along_the_path": {"before": {"eV_against_the_top_on_the_structures_mesh": -0.29, "parting_Si5–F6_Å": 1.6, "bonded": "no bond to the slab"}, "top": {"eV_against_the_top_on_the_structures_mesh": 0.0, "parting_Si5–F6_Å": 1.69, "bonded": "Si to 3 Mo; F to 1 Mo (×2)"}, "after": {"eV_against_the_top_on_the_structures_mesh": -0.28, "parting_Si5–F6_Å": 1.8, "bonded": "Si to 3 Mo; F to 1 Mo (×3)"}}, "at_the_top": {"bonds_to_the_slab_Å": {"Si5–Mo(s)": [2.99, 3.06, 3.06], "F6–Mo(s)": [2.27], "F7–Mo(s)": [2.27]}, "own_bonds_Å": {"C1–H2": 1.1, "C1–H3": 1.1, "C1–H4": 1.13, "C1–Si5": 1.86, "Si5–F6": 1.69, "Si5–F7": 1.69, "Si5–F8": 1.62}, "bader_charge_e": -0.53, "bader_charges_e": {"C1": -0.77, "H2": 0.06, "H3": 0.06, "H4": -0.03, "Si5": 2.73, "F6": -0.87, "F7": -0.87, "F8": -0.84}, "work_function_eV": {"clean": 4.84, "with_it": 4.89}, "d_band_centre_of_the_bonded_atoms_when_clean_eV": -0.21, "largest_move_of_a_slab_atom_Å": 0.08, "wavenumbers_cm-1": "83i 51 70 81 109 176 187 192 246 287 386 420 518 664 708 751 780 823 1276 1304 1393 2601 2950 3021", "structure_Å": "C1 0.00 0.00 2.90; H2 -0.32 -0.88 3.48; H3 0.72 0.59 3.48; H4 0.59 -0.42 2.03; Si5 -1.50 1.06 2.61; F6 -2.90 0.14 2.35; F7 -1.09 2.69 2.35; F8 -1.97 1.39 4.13; Mo(s) -2.95 0.14 0.08; Mo(s) -0.23 0.17 0.06; Mo(s) -1.11 2.74 0.08"}}, "notes": ["SiF3CH3* is taken as it lands from the gas, with no full bond from its Si to the slab. A form with one may be much lower, and may be the one in which it lands on another face.", "In RPBE the reactant lies above the free molecule at this structure, so that method's rates here mean little."], "run_times": ["a search for a fragment's poses with the learned potential PET-MAD (72 atoms): 407 s on 16 vCPUs (AMD EPYC).", "a search for a step's saddles with the learned potential PET-MAD, 2 runs (72 atoms): 2,479 to 2,647 s each on 16 vCPUs (Intel Xeon).", "rev-vdW-DF2 search for a saddle and its ends in our DFT code, with the learned potential PET-MAD choosing the steps, 3 runs (72 atoms): 679 to 1,095 s each on 16 vCPUs (AMD EPYC, Intel Xeon).", "rev-vdW-DF2 relaxation of a slab in our DFT code (64 atoms): 29 s on 16 vCPUs (AMD EPYC).", "rev-vdW-DF2 single point on a slab in our DFT code, with a search for lower electronic states, 3 runs (64 to 72 atoms): 20 to 359 s each on 16 vCPUs (AMD EPYC).", "r²SCAN+rVV10 single point on a slab in our DFT code, with a search for lower electronic states, 2 runs (64 to 72 atoms): 166 to 396 s each on 16 vCPUs (AMD EPYC, Intel Xeon).", "optB88-vdW single point on a slab in our DFT code, with a search for lower electronic states, 2 runs (64 to 72 atoms): 41 to 53 s each on 16 vCPUs (AMD EPYC).", "RPBE single point on a slab in our DFT code, with a search for lower electronic states, 2 runs (64 to 72 atoms): 45 to 47 s each on 16 vCPUs (AMD EPYC).", "searches for saddles and their ends with a learned potential, and not DFT (72 atoms): 10 s on one shared H100.", "rev-vdW-DF2 force constants of an adsorbate by finite differences in our DFT code, 2 runs (72 atoms): 434 to 529 s each on 16 vCPUs (AMD EPYC)."]}